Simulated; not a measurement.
{"material": "amorphous SiO₂/largely crystalline HfO₂ with an oxide layer of 50% In and 50% Th", "family": "dipole layers between amorphous silica and largely crystalline hafnia", "design": {"dopant": "Th", "codopant": "In", "share": 50}, "added_cations_1e14_per_cm2": {"In": 3.63, "Th": 3.63}, "method": "Learned potentials made this structure. NEP89 quenched the two films, and PET-MAD relaxed them, and then, with every mass set to 25 u, melted the middle of the stack at 5000 K, held it at 3200 K for 4.5 ps, cooled it to 1400 K in 9 ps and then to 100 K, and relaxed it. r²SCAN at 500 eV (PAW, Γ point, dipole correction) then relaxed it for up to 12 steps, towards 0.12 eV/Å. Atoms tagged 0 stayed where the potentials put them, and those tagged 2 moved as one body. The undoped stacks' and crystalline oxides' values were calculated beforehand in the DFT code, with the same PAW files. A threshold shift is the vacuum step of a blank, which is the same stack with a layer of HfO₂, less this stack's.", "check_against_measurements": "This method missed its check: for six elements, differences between mean shifts were 0.32 V off, where 0.25 was allowed and predicting no change gives 0.44. That supports a large change's direction, and not its size. The other quantities are unchecked. No measured shift was compared for In. No measured shift was compared for Th.", "limits": "There is no silicon channel, gate metal or fixed charge, and the layer was put at the interface by hand. The potentials have no explicit long-range electrostatics. PET-MAD's energies favour large dipoles more than r²SCAN's do, so it probably exaggerates differences between layers. The slab's free faces can set its gap. The melt's height is fixed by an assumed volume for each oxide, which the added thickness mostly repeats.", "note": "This is one small glass. Its step scatters from glass to glass by 0.6 to 1.2 V, depending on the layer, so only the mean of many is a prediction. A state's shares are as the DFT code divides it among the atoms, and another division would give other shares.", "zero_of_the_shifts": "The blank only adds HfO₂ to HfO₂, which should shift nothing, yet its vacuum step lies 0.26 ± 0.05 V from that of the stack with no layer, for an unknown cause. So the zero of these shifts is unsure by about that much, and those from the blank were mostly more negative than the measured ones. This layer's mean shift is negative from the blank and positive from the stack with no layer, so the calculation doesn't show which way it moves a threshold.", "threshold_shift_of_all_cells_V": {"mean": -0.2, "standard_error": 0.065, "cells": 126, "mean_from_the_stack_with_no_layer": 0.063}, "r2SCAN": {"vacuum_step_hafnia_less_silica_eV": -0.594, "slab_gap_eV": 3.231, "highest_filled_state_shares": {"O": 0.95, "Si": 0.0, "Hf": 0.05, "In": 0.0, "Th": 0.0}, "lowest_empty_state_shares": {"O": 0.56, "Si": 0.04, "Hf": 0.05, "In": 0.32, "Th": 0.03}, "threshold_shift_V": -0.955, "largest_force_left_eV_per_angstrom": 0.125, "dopants": {"In": {"effective_coordination_number": 4.79, "oxygen_bond_angstrom": 2.125, "share_of_its_oxygens_on_Si": 0.56, "share_of_its_oxygens_on_Hf": 0.56}, "Th": {"effective_coordination_number": 5.71, "oxygen_bond_angstrom": 2.34, "share_of_its_oxygens_on_Si": 0.32, "share_of_its_oxygens_on_Hf": 0.68}}, "Si_O_Si_bridges": 41, "oxygens_on_one_Si": 14, "O_O_bonds": 0}, "structure_from_the_learned_potentials": {"cell_angstrom": [10.5, 10.5, 30.0], "elements": "O O Si O O O O O O O Si O O O Si Si O O Si Si O O Si Si O O Si O Si Si O Si Si Si Si Si O Si Si O Si O Si O O O O O Si O O O O O O Si O O O O O O O Si O O Si O O O O O Hf O O Hf O O O O O Hf Hf Hf O Hf O O O O Hf O O O Hf O O Hf Hf O O O O O O O Hf O O O Hf Hf Hf O O O O O O O O Hf O O O Hf Hf Hf O Hf O Hf O O Hf O O O O Hf Hf Hf O O In O O O O O O O O Th O O O In In O In O Th Th Th O", "tags": "0101110100101101000010010111110001110000000001010000111101111101111110002112122122111122222122111122112112122111211221212211211212222112112212211111111111111111111111", "positions_angstrom": [[8.918, 8.432, 8.648], [10.497, 3.641, 13.895], [9.775, 1.052, 7.414], [8.004, 10.314, 10.411], [9.778, 8.428, 11.178], [5.637, 0.768, 11.45], [4.837, 8.443, 8.246], [8.421, 7.825, 16.037], [6.283, 1.078, 8.862], [0.777, 1.049, 6.827], [6.383, 8.081, 12.246], [5.702, 6.305, 5.817], [0.898, 10.423, 10.85], [4.812, 6.562, 10.235], [7.134, 6.383, 6.69], [9.728, 6.797, 16.052], [3.78, 4.45, 5.562], [2.109, 9.531, 5.702], [1.842, 8.138, 6.543], [5.511, 2.351, 8.216], [7.296, 8.804, 13.328], [2.535, 3.349, 7.516], [4.111, 5.93, 6.213], [7.952, 3.882, 10.641], [6.579, 3.515, 7.993], [2.036, 8.406, 11.89], [0.465, 1.331, 10.238], [4.492, 4.486, 11.925], [0.595, 9.171, 11.781], [8.484, 8.776, 10.191], [4.159, 5.885, 7.837], [8.142, 3.76, 7.715], [2.794, 3.078, 9.085], [9.64, 2.971, 12.695], [2.837, 4.362, 11.67], [7.752, 1.728, 14.767], [8.94, 2.442, 7.114], [2.239, 0.499, 6.4], [9.228, 8.556, 7.057], [8.087, 7.658, 6.288], [5.133, 6.892, 8.68], [8.111, 5.044, 6.69], [3.501, 2.99, 6.251], [4.367, 2.756, 9.285], [4.866, 2.257, 6.742], [10.416, 2.222, 11.473], [2.849, 6.98, 5.894], [6.692, 4.844, 10.639], [3.508, 9.333, 8.575], [3.264, 0.193, 7.681], [6.653, 6.576, 8.232], [2.259, 8.384, 8.112], [7.189, 7.981, 10.792], [8.647, 1.897, 13.406], [2.117, 5.628, 12.323], [3.427, 9.304, 11.733], [0.204, 7.961, 6.6], [2.524, 4.339, 10.077], [7.509, 2.35, 10.791], [6.08, 6.504, 12.591], [4.851, 8.669, 12.162], [3.767, 2.088, 19.897], [8.663, 4.085, 9.226], [6.836, 0.935, 10.396], [3.517, 9.692, 10.149], [8.867, 4.2, 11.941], [5.518, 5.622, 11.362], [1.8, 1.93, 9.587], [8.179, 0.259, 15.42], [9.102, 10.183, 6.805], [2.8, 1.732, 5.469], [9.939, 0.973, 9.034], [10.328, 7.95, 24.104], [2.795, 7.586, 18.686], [8.83, 0.18, 20.892], [6.828, 2.702, 24.107], [2.573, 9.591, 16.011], [1.581, 3.995, 24.478], [3.328, 1.227, 22.717], [5.776, 8.695, 18.995], [10.326, 9.201, 22.521], [3.328, 2.701, 24.105], [4.062, 0.373, 16.727], [10.167, 9.199, 20.456], [5.072, 4.386, 20.39], [9.477, 0.303, 17.099], [8.578, 1.556, 24.531], [3.328, 6.478, 22.719], [6.829, 6.477, 22.718], [8.576, 9.245, 24.479], [8.578, 5.365, 23.006], [2.135, 2.09, 17.519], [10.329, 6.479, 22.715], [1.577, 1.554, 24.529], [3.079, 3.9, 20.447], [7.229, 4.033, 18.712], [7.978, 9.875, 18.152], [1.352, 6.028, 18.943], [3.328, 7.951, 24.106], [5.078, 1.555, 24.53], [1.247, 2.731, 20.321], [10.288, 6.936, 14.511], [10.327, 1.228, 22.718], [1.732, 5.423, 20.811], [5.106, 4.448, 16.146], [5.079, 6.805, 24.531], [6.805, 8.532, 17.208], [6.827, 9.2, 22.522], [10.327, 3.952, 22.524], [6.975, 1.449, 19.797], [7.012, 9.943, 20.218], [5.722, 2.746, 19.246], [6.829, 7.95, 24.106], [10.467, 9.3, 16.197], [1.504, 10.279, 20.852], [5.074, 3.996, 24.479], [8.574, 3.997, 24.481], [8.583, 5.18, 20.872], [6.828, 1.228, 22.719], [0.198, 1.335, 15.646], [8.58, 6.804, 24.531], [5.078, 0.114, 23.006], [0.355, 7.678, 19.451], [4.918, 2.098, 17.494], [3.328, 3.951, 22.521], [3.463, 3.584, 16.731], [3.999, 8.664, 20.155], [1.577, 0.115, 23.003], [8.228, 8.204, 20.303], [5.078, 5.365, 23.006], [5.077, 9.245, 24.479], [8.576, 0.116, 23.006], [6.828, 3.95, 22.523], [9.645, 2.034, 18.164], [2.015, 1.151, 19.348], [1.576, 9.245, 24.477], [0.425, 10.22, 18.574], [6.721, 6.569, 17.679], [3.328, 9.199, 22.522], [10.328, 2.701, 24.107], [1.506, 8.796, 17.54], [1.577, 5.365, 23.006], [1.577, 6.805, 24.531], [5.459, 9.596, 16.287], [9.032, 9.044, 14.341], [0.583, 6.892, 17.013], [2.933, 4.607, 18.458], [0.218, 9.715, 13.304], [2.624, 2.947, 12.415], [8.135, 2.882, 15.861], [6.199, 1.788, 14.405], [9.073, 5.327, 16.276], [3.408, 1.577, 15.145], [4.531, 1.913, 12.99], [4.913, 7.108, 20.84], [3.214, 10.119, 18.49], [3.137, 0.031, 12.816], [7.058, 4.665, 16.666], [1.651, 0.274, 14.542], [1.967, 4.46, 15.67], [1.091, 5.416, 13.982], [10.458, 4.576, 18.613], [9.443, 3.265, 20.12], [10.5, 3.384, 16.483], [6.818, 6.288, 19.962], [5.083, 10.226, 20.892]]}, "structure_after_r2SCAN": {"cell_angstrom": [10.5, 10.5, 30.0], "elements": "O O Si O O O O O O O Si O O O Si Si O O Si Si O O Si Si O O Si O Si Si O Si Si Si Si Si O Si Si O Si O Si O O O O O Si O O O O O O Si O O O O O O O Si O O Si O O O O O Hf O O Hf O O O O O Hf Hf Hf O Hf O O O O Hf O O O Hf O O Hf Hf O O O O O O O Hf O O O Hf Hf Hf O O O O O O O O Hf O O O Hf Hf Hf O Hf O Hf O O Hf O O O O Hf Hf Hf O O In O O O O O O O O Th O O O In In O In O Th Th Th O", "tags": "0101110100101101000010010111110001110000000001010000111101111101111110002112122122111122222122111122112112122111211221212211211212222112112212211111111111111111111111", "positions_angstrom": [[8.918, 8.432, 8.648], [10.434, 3.376, 13.884], [9.775, 1.052, 7.414], [7.975, 10.231, 10.409], [9.799, 8.313, 11.112], [5.637, 0.766, 11.432], [4.837, 8.443, 8.246], [8.415, 7.554, 15.968], [6.283, 1.078, 8.862], [0.777, 1.049, 6.827], [6.402, 7.985, 12.21], [5.702, 6.305, 5.817], [0.935, 10.291, 10.708], [4.825, 6.516, 10.222], [7.134, 6.383, 6.69], [9.645, 6.466, 15.975], [3.78, 4.45, 5.562], [2.109, 9.531, 5.702], [1.842, 8.138, 6.543], [5.511, 2.351, 8.216], [7.36, 8.654, 13.275], [2.535, 3.349, 7.516], [4.111, 5.93, 6.213], [7.965, 3.808, 10.636], [6.579, 3.515, 7.993], [2.107, 8.312, 11.764], [0.506, 1.245, 10.213], [4.444, 4.452, 11.901], [0.648, 9.046, 11.661], [8.48, 8.705, 10.188], [4.159, 5.885, 7.837], [8.142, 3.76, 7.715], [2.794, 3.078, 9.085], [9.579, 2.764, 12.663], [2.795, 4.331, 11.662], [7.718, 1.372, 14.678], [8.94, 2.442, 7.114], [2.239, 0.499, 6.4], [9.228, 8.556, 7.057], [8.087, 7.658, 6.288], [5.133, 6.892, 8.68], [8.111, 5.044, 6.69], [3.501, 2.99, 6.251], [4.367, 2.756, 9.285], [4.866, 2.257, 6.742], [10.434, 2.054, 11.481], [2.849, 6.98, 5.894], [6.662, 4.712, 10.671], [3.508, 9.333, 8.575], [3.264, 0.193, 7.681], [6.653, 6.576, 8.232], [2.259, 8.384, 8.112], [7.199, 7.872, 10.753], [8.554, 1.681, 13.3], [2.061, 5.576, 12.338], [3.471, 9.254, 11.69], [0.204, 7.961, 6.6], [2.49, 4.332, 10.065], [7.596, 2.262, 10.735], [6.063, 6.42, 12.571], [4.893, 8.62, 12.117], [3.797, 1.58, 19.734], [8.663, 4.085, 9.226], [6.84, 0.885, 10.387], [3.566, 9.709, 10.129], [8.881, 4.064, 11.944], [5.499, 5.549, 11.343], [1.825, 1.903, 9.585], [8.231, -0.065, 15.293], [9.102, 10.183, 6.805], [2.8, 1.732, 5.469], [9.939, 0.973, 9.034], [10.33, 7.344, 23.93], [2.633, 7.192, 18.546], [8.839, -0.379, 20.735], [6.83, 2.096, 23.932], [2.646, 9.312, 15.716], [1.583, 3.389, 24.304], [3.33, 0.621, 22.543], [5.714, 8.309, 18.796], [10.328, 8.596, 22.346], [3.33, 2.095, 23.93], [4.077, 0.075, 16.565], [10.196, 8.645, 20.273], [5.075, 3.923, 20.335], [9.489, -0.14, 16.976], [8.58, 0.95, 24.356], [3.33, 5.872, 22.544], [6.831, 5.871, 22.544], [8.578, 8.639, 24.304], [8.58, 4.759, 22.832], [2.229, 1.553, 17.383], [10.331, 5.873, 22.54], [1.579, 0.948, 24.354], [3.089, 3.394, 20.278], [7.09, 3.678, 18.483], [7.912, 9.528, 17.969], [1.303, 5.581, 18.846], [3.33, 7.345, 23.931], [5.08, 0.949, 24.356], [1.259, 2.168, 20.173], [10.24, 6.627, 14.447], [10.329, 0.622, 22.544], [1.718, 4.829, 20.669], [5.003, 4.011, 15.752], [5.081, 6.199, 24.356], [6.717, 8.164, 17.042], [6.829, 8.594, 22.348], [10.329, 3.346, 22.35], [7.057, 1.072, 19.674], [7.009, 9.523, 19.996], [5.746, 2.326, 19.137], [6.831, 7.344, 23.931], [10.559, 8.974, 15.931], [1.595, 9.667, 20.642], [5.076, 3.39, 24.305], [8.576, 3.391, 24.306], [8.532, 4.623, 20.698], [6.83, 0.622, 22.544], [0.166, 1.035, 15.54], [8.582, 6.198, 24.356], [5.08, -0.492, 22.831], [0.209, 6.876, 19.764], [4.97, 1.767, 17.353], [3.33, 3.345, 22.346], [3.428, 3.178, 16.556], [3.94, 8.23, 20.011], [1.579, -0.491, 22.829], [8.164, 7.742, 19.977], [5.08, 4.759, 22.832], [5.079, 8.639, 24.304], [8.578, -0.49, 22.831], [6.83, 3.344, 22.348], [9.684, 1.535, 18.062], [2.072, 0.641, 19.194], [1.578, 8.64, 24.302], [0.433, 9.582, 18.393], [6.581, 6.178, 17.442], [3.33, 8.594, 22.347], [10.33, 2.095, 23.932], [1.621, 8.417, 17.198], [1.579, 4.759, 22.832], [1.579, 6.199, 24.356], [5.444, 9.279, 16.1], [9.14, 8.714, 14.224], [0.458, 6.593, 16.996], [2.966, 4.143, 18.332], [0.258, 9.557, 13.171], [2.578, 2.927, 12.421], [8.059, 2.541, 15.77], [6.154, 1.372, 14.362], [8.988, 4.999, 16.16], [3.387, 1.437, 15.055], [4.525, 1.877, 13.002], [4.871, 6.665, 20.595], [3.255, 9.653, 18.239], [3.144, -0.022, 12.743], [6.917, 4.297, 16.46], [1.646, 0.117, 14.417], [1.873, 4.145, 15.66], [1.069, 5.104, 13.968], [10.452, 4.078, 18.488], [9.487, 2.723, 20.059], [10.381, 3.042, 16.407], [6.803, 5.849, 19.77], [5.085, 9.756, 20.723]]}, "run_times": ["melt and quench of 2 cells with the learned potential PET-MAD, 64 runs (166 atoms): 2,127 to 7,478 s each on 4 vCPUs (AMD EPYC, Intel Xeon).", "r²SCAN relaxation, 128 runs (166 atoms): 109 to 1,569 s each on 16 vCPUs (AMD EPYC, Intel Xeon).", "HSE06 single point, 4 runs (166 atoms): 486 to 1,029 s each on 16 vCPUs (AMD EPYC, Intel Xeon)."]}